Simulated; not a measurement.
{"formula": "RbSrI2Cl", "space_group": "P4/mmm", "property": "refractive index and optical absorption", "method": {"name": "r²SCAN+rVV10 by independent particles, moved to HSE06's gap, without excitons, local fields, phonons or spin–orbit coupling", "program": "dft", "known_error": "In our tests on 54 crystals with direct gaps over 1.2 eV, it missed the refractive index measured below the gap by 3% on average, while Abbe numbers were about a quarter too high, and absorption near the edge was often only half the measured."}, "notes": ["If p, d or f levels of I form a band edge, spin–orbit coupling mixes them, which can shrink the spread between polarisations.", "The onsets rest on HSE06's gap, which is too narrow in such halides, and leave out excitons, which lower a real edge and so take back part of that error. In our tests on five, that gap lay from 1.5 eV under the measured edge of absorption to 0.3 above it.", "The remaining notes are on the crystal's structure and ground state.", "The gap of a halide in r²SCAN+rVV10 is typically 25 to 35% too narrow, by our tests.", "With spin–orbit coupling a gap in r²SCAN+rVV10 is usually too narrow, so it needn't be nearer the real one than the gap without."], "caution": "Some of these results are doubtful; see the notes after them.", "structure": {"cell": {"a": 6.407, "c": 5.533}, "sites": [["Rb", "1a", 0, 0, 0], ["Sr", "1d", 0.5, 0.5, 0.5], ["I", "2e", 0, 0.5, 0.5], ["Cl", "1c", 0.5, 0.5, 0]], "relaxed_in": "r²SCAN+rVV10", "starting_structure": "a calculated one from the Alexandria database"}, "values": {"refractive_index_at_long_wavelengths": 1.72, "electronic_permittivity": 2.95, "refractive_index_at_589_nm": 1.75, "refractive_index_at_589_nm_by_polarisation": {"across c": 1.77, "along c": 1.72}, "birefringence_at_long_wavelengths": 0.041, "birefringence_at_589_nm": 0.048, "abbe_number": 27, "onset_of_direct_absorption_at_1_per_μm_eV": 4.91, "onset_above_band_gap_eV": 0.33, "onset_of_direct_absorption_at_10_per_μm_eV": 5.54, "direct_absorption_at_589_nm_per_μm": 0, "efficiency_of_an_ideal_solar_cell_0.5_μm_thick_by_direct_absorption_percent": 0.0}, "ground_state": {"method": "r²SCAN+rVV10", "program": "dft", "energy_above_hull_meV_per_atom": 114, "magnetic_order": "none"}, "notes_on_the_results": {"notes": ["Every transition is moved up by 0.46 eV, which makes the least direct gap 4.87 eV, as in HSE06. The band gap in HSE06 is 4.58 eV, and without phonons nothing is absorbed between the two.", "The transition across r²SCAN+rVV10's least direct gap, at Γ, is allowed: its Kane energy 2|p|²/m is 4.02 eV, as a mean over polarisations (6.0 across c and 0.00 along c). That is summed over the 2 transitions within about 0.03 eV of the lowest.", "Some polarisation reaches 1 per μm at 4.89 eV, and at 5.08 eV all of them do, a spread of 0.18 eV. By axis, it is first reached at 4.89 eV across c and 5.08 eV along c.", "Up to 12 eV, the mean ε₂, smoothed by 0.1 eV, has peaks of 5.4 at 7.4 eV and 2.5 at 10.1 eV.", "Spin–orbit coupling, which is left out, narrows the least direct gap by 0.34 eV, and may move the onsets by as much."]}, "run_times": {"this_property": ["HSE06 single point with band energies (5 atoms, 36 k-points, bands at 4 k-points): 10 s on 16 vCPUs (Intel Xeon).", "r²SCAN+rVV10 single point with independent-particle optics (5 atoms, 72 k-points, 36-point k-mesh for the optics, 73 bands, k·p interpolation between the k-points): 22 s on 4 vCPUs (Intel Xeon).", "r²SCAN+rVV10 single point with independent-particle optics (5 atoms, 72 k-points, 1 k-point for the optics, 23 empty bands): 12 s on 4 vCPUs (Intel Xeon).", "Together these used 4.9 vCPU-minutes."]}}